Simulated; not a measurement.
{"formula": "Hf2TiN3", "space_group": "Immm", "property": "relaxed structure and formation energy", "method": {"name": "r²SCAN", "program": "dft", "known_error": "On compounds other than oxides and halides in our tests, it missed measured formation enthalpies by 0.06 eV per atom and volumes by 1.6% on average. Its competing phases and elements may have used one too. Put on one zero, their energies agreed within 0.13 meV per atom in nine of ten, but about one magnetic run in fifty ended in another state."}, "notes": ["A learned potential took the relaxation's first steps, and DFT finished it. No distortion of lower symmetry was looked for, except any that an order of spins or orbitals brings, so the crystal may be unstable against one.", "The values with spin–orbit coupling rest on a further run, with no atom moved and the spins started along c. All the others leave it out.", "The hull is built from a list of measured and predicted phases of these elements, in the same method. Most of those were relaxed by a learned potential and then loosely by DFT, which in a few left the potential's cell as it was.", "In our tests the cohesive energies of 22 transition metals missed by 0.4 eV per atom on average, and a compound carries its elements' errors in proportion.", "The states at the Fermi level are averaged over about 0.1 eV.", "A label such as N1 counts that element's sites, in the structure's order.", "The formation energy is relative to hcp Hf, ω-Ti (lower in r²SCAN than its usual form) and N₂ molecules."], "caution": "Some of these results are doubtful; see the notes after them.", "structure": {"cell": {"a": 3.156, "b": 4.442, "c": 9.452}, "sites": [["Hf", "4i", 0, 0, 0.3369], ["Ti", "2a", 0, 0, 0], ["N", "2d", 0.5, 0, 0.5], ["N", "4j", 0.5, 0, 0.1668]], "relaxed_in": "r²SCAN", "before_relaxation": {"source": "a calculated one from the Alexandria database", "space_group": "Immm", "cell": {"a": 3.169, "b": 4.442, "c": 9.46}, "sites": [["Hf", "4i", 0, 0, 0.3358], ["Ti", "2a", 0, 0, 0], ["N", "2d", 0.5, 0, 0.5], ["N", "4j", 0.5, 0, 0.1659]]}}, "values": {"formation_energy_eV_per_atom": -1.89, "energy_above_hull_meV_per_atom": 36, "cohesive_energy_eV_per_atom": 7.19, "band_gap_eV": 0.0, "states_at_fermi_level_per_eV_per_atom": 0.28, "unenhanced_sommerfeld_coefficient_mJ_per_K2_per_mol_of_atoms": 0.65, "density_g_per_cm3": 11.2, "volume_Å3_per_atom": 11.04, "magnetic_order": "antiferromagnetic", "kind_of_order_is_decided_in_this_method": true, "net_moment_μB_per_formula_unit": 0.0, "formation_energy_with_spin_orbit_eV_per_atom": -1.887, "band_gap_with_spin_orbit_eV": 0.0, "states_at_fermi_level_with_spin_orbit_per_eV_per_atom": 0.28, "dimensions_of_bonding": 3, "is_polar": false, "nearest_neighbours_Å": {"Hf–N": 2.21, "Ti–N": 2.22}, "neighbours": {"Hf": "6 N (2 at 2.21, 2 at 2.22 and 2 at 2.25 Å), 7 Hf (1 at 3.08, 2 at 3.16 and 4 at 3.18 Å) and 5 Ti (4 at 3.13 and 1 at 3.18 Å) [HfN₆ octahedron]", "Ti": "6 N (2 at 2.22 and 4 at 2.23 Å), 10 Hf (8 at 3.13 and 2 at 3.18 Å) and 2 Ti at 3.16 Å [TiN₆ octahedron]", "N1": "4 Hf at 2.21 Å and 2 Ti at 2.22 Å", "N2": "4 Hf (2 at 2.22 and 2 at 2.25 Å) and 2 Ti at 2.23 Å"}, "lowest_mixture_of_other_formulas": [{"formula": "HfN", "space_group": "P6_3/mmc", "share_of_atoms": 0.667, "formation_energy_eV_per_atom": -1.918, "structure_is_from": "OQMD"}, {"formula": "TiN", "space_group": "Fm-3m", "share_of_atoms": 0.333, "formation_energy_eV_per_atom": -1.943, "structure_is_from": "the Materials Project"}], "energy_above_that_mixture_meV_per_atom": 36}, "notes_on_the_results": {"notes": ["The HfN in the mixture lies 39 meV per atom below a measured form, which is in space group Fm-3m (COD 1539063).", "Another structure of this formula, one from Alexandria in space group I4/mmm, lies 4 meV per atom below the crystal, which counts as a tie, and has nearly the same volume.", "Only some starts reach its moments, and DFT often gives such a metal moments that the real one lacks, so this one's may not be real.", "Its electrons could fill whole bands, but these overlap the next by at least 1.20 eV."]}, "run_times": {"relaxation_and_ground_state": ["The learned potential PET-MAD, first guess at the structure, which DFT may not use (6 atoms): 10 s on 4 vCPUs (AMD EPYC).", "r²SCAN single point, 12 runs: from 6 s (6 atoms, 560 k-points, light settings) to 20 s (6 atoms, 1,600 k-points) on 4 vCPUs, summing to 2.1 min.", "r²SCAN single point, 5 runs (spin-polarised): from 8 s (12 atoms, 288 k-points, light settings) to 27 s (24 atoms, 140 k-points, light settings) on 16 vCPUs (AMD EPYC), summing to 72 s.", "r²SCAN relaxation, 2 runs (6 atoms, 5 steps): 12 s (560 k-points) and 13 s (540 k-points) on 4 vCPUs (AMD EPYC).", "r²SCAN relaxation, 4 runs: from 8 s (6 atoms, 1,296 k-points, 4 steps) to 29 s (12 atoms, 800 k-points, spin-polarised, 5 steps) on 16 vCPUs, summing to 83 s.", "r²SCAN single point with band energies (12 atoms, 800 k-points, bands at 476 k-points, spin-polarised): 38 s on 16 vCPUs (AMD EPYC).", "r²SCAN single point with density of states (12 atoms, 135 k-points, 1,080-point k-mesh for the density of states, spin-polarised): 17 s on 16 vCPUs (AMD EPYC).", "r²SCAN+SOC single point with density of states (12 atoms, 135 k-points, 1,080-point k-mesh for the density of states): 3.3 min on 16 vCPUs (AMD EPYC).", "Together these used 2.0 vCPU-hours."]}}